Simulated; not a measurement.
{"formula": "MnFe2Ti3(PO4)6", "space_group": "P1", "property": "band gap", "method": {"name": "HSE06, without phonons or spin–orbit coupling", "program": "dft", "known_error": "In our tests on 44 magnetic insulators of 3d metals, HSE06 missed the measured gap, mostly an edge of absorption, by 0.7 eV on average, and was usually too wide."}, "notes": ["Whether the gap is direct is judged in the zone of the magnetic cell, which is twice as large as the crystal's primitive cell and folds its bands.", "The remaining notes are on the crystal's structure and ground state.", "r²SCAN+U can choose the wrong magnetic order, or give one to a crystal that really has none.", "With a U, an order of the d orbitals can distort a crystal far more than it really does."], "caution": "The crystal's structure or ground state is in some doubt; see the notes after the results.", "structure": {"cell": {"a": 8.443, "b": 8.518, "c": 8.519, "alpha": 60.83, "beta": 61.1, "gamma": 61.12}, "sites": [["Mn", "1a", 0, 0, 0], ["Fe", "1a", 0.1384, 0.1439, 0.1405], ["Fe", "1a", 0.6404, 0.6451, 0.6419], ["Ti", "1a", 0.2844, 0.289, 0.2864], ["Ti", "1a", 0.4973, 0.4993, 0.4972], ["Ti", "1a", 0.7876, 0.7932, 0.7908], ["P", "1a", 0.0966, 0.6831, 0.4006], ["P", "1a", 0.1943, 0.599, 0.8956], ["P", "1a", 0.3988, 0.1008, 0.6829], ["P", "1a", 0.5935, 0.8995, 0.1921], ["P", "1a", 0.6822, 0.4027, 0.0994], ["P", "1a", 0.8958, 0.195, 0.5958], ["O", "1a", 0.025, 0.6533, 0.8319], ["O", "1a", 0.0574, 0.2008, 0.4011], ["O", "1a", 0.1035, 0.8714, 0.2445], ["O", "1a", 0.1401, 0.5227, 0.334], ["O", "1a", 0.1754, 0.7481, 0.9524], ["O", "1a", 0.1972, 0.4049, 0.0576], ["O", "1a", 0.2433, 0.1036, 0.8718], ["O", "1a", 0.2477, 0.6152, 0.4907], ["O", "1a", 0.3337, 0.1437, 0.5209], ["O", "1a", 0.3907, 0.5661, 0.7348], ["O", "1a", 0.3976, 0.0605, 0.1962], ["O", "1a", 0.4862, 0.2529, 0.617], ["O", "1a", 0.5224, 0.3344, 0.1408], ["O", "1a", 0.5569, 0.9038, 0.7017], ["O", "1a", 0.5609, 0.7373, 0.3855], ["O", "1a", 0.6137, 0.489, 0.2516], ["O", "1a", 0.6483, 0.8374, 0.0233], ["O", "1a", 0.699, 0.5615, 0.9033], ["O", "1a", 0.7359, 0.3904, 0.5604], ["O", "1a", 0.7436, 0.9576, 0.1726], ["O", "1a", 0.8327, 0.0269, 0.6479], ["O", "1a", 0.8733, 0.2483, 0.1042], ["O", "1a", 0.8975, 0.7007, 0.5571], ["O", "1a", 0.9532, 0.173, 0.7465]], "relaxed_in": "r²SCAN+U (U = 1.7 eV on Mn, 2.5 eV on Fe and 1.4 eV on Ti)", "starting_structure": "a calculated one from the Materials Project"}, "values": {"band_gap_eV": 2.15, "gap_type": "indirect, but nearly direct", "least_direct_gap_eV": 2.16, "sizes_of_the_largest_moments_within_atomic_spheres_μB": {"Mn": 4.14, "Fe": 3.56}}, "ground_state": {"method": "r²SCAN+U", "program": "dft", "energy_above_hull_meV_per_atom": 26, "band_gap_eV": 1.16, "magnetic_order": "antiferromagnetic"}, "notes_on_the_results": {"notes": ["The remaining notes are on the crystal's structure and ground state.", "The crystal's structure is within 0.1 Å of space group R3.", "The crystal's relaxation began in space group R3 with 36 atoms in the primitive cell, and didn't keep that symmetry."]}, "run_times": {"this_property": ["HSE06 single point with band energies (72 atoms, 6 k-points, bands at 6 k-points, spin-polarised): 4.0 min on 32 vCPUs (AMD EPYC)."]}}